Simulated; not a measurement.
{"formula": "InTa3O9", "space_group": "Pnma", "property": "effective masses", "method": {"name": "r²SCAN without spin–orbit coupling or phonons, as the bare bands' conductivity masses, averaged over each edge's carriers at 300 K", "program": "The DFT code and BoltzTraP2 26.3.1", "known_error": "In our tests against HSE06 with spin–orbit coupling, r²SCAN's mean masses were 8% off for the electrons of 12 semiconductors and 13% off for the holes of nine, which were mostly too light."}, "notes": ["A carrier's mass is the harmonic mean over directions.", "The distance to the next band is the least at one k-point, among the states within 0.1 eV of the edge.", "A density-of-states mass gives the effective density of states at 300 K, and can lie under the conductivity mass where a band isn't parabolic.", "Spin–orbit coupling on its heavy atoms can change the masses markedly.", "Coordinates of k are in the reciprocal axes of the conventional cell.", "The remaining notes are on the crystal's structure and ground state.", "The gap in r²SCAN is typically 20 to 30% too narrow, by our tests."], "caution": "The crystal's structure or ground state is in some doubt; see the notes after the results.", "values": {"electron_mass_mₑ": 1.5, "electron_masses_by_direction_mₑ": {"along a": 0.63, "along b": 2.9, "along c": 12}, "electron_density_of_states_mass_mₑ": 4.2, "effective_density_of_conduction_states_at_300_K_per_cm3": 2.1e+20, "conduction_bottom_at": "near k = (0.47, 0, 0)", "distance_to_the_next_conduction_band_eV": 0.0, "hole_mass_mₑ": 2.2, "hole_masses_by_direction_mₑ": {"along a": 2.1, "along c": 2.1, "along b": 2.5}, "hole_density_of_states_mass_mₑ": 2.0, "effective_density_of_valence_states_at_300_K_per_cm3": 6.9e+19, "valence_top_at": "Γ", "distance_to_the_next_valence_band_eV": 0.05}, "structure": {"cell": {"a": 6.339, "b": 7.514, "c": 12.391}, "sites": [["In", "4c", 0.0558, 0.25, 0.4648], ["Ta", "4a", 0, 0, 0], ["Ta", "8d", 0.1963, 0.0025, 0.7121], ["O", "4c", 0.1457, 0.25, 0.6578], ["O", "4c", 0.2988, 0.25, 0.2011], ["O", "4c", 0.4096, 0.25, 0.4719], ["O", "8d", 0.0077, 0.0522, 0.8424], ["O", "8d", 0.1099, 0.0399, 0.3338], ["O", "8d", 0.2043, 0.5498, 0.5358]], "relaxed_in": "r²SCAN", "starting_structure": "a calculated one from the Alexandria database"}, "ground_state": {"method": "r²SCAN", "program": "dft", "energy_above_hull_meV_per_atom": 91, "magnetic_order": "none"}, "notes_on_the_results": {"notes": ["The remaining notes are on the crystal's structure and ground state.", "Another structure of this formula, one from the Materials Project in space group P2_1/m, lies 36 meV per atom below the crystal."]}, "run_times": {"this_property": ["r²SCAN single point with band energies, 6 runs (52 atoms, 18 k-points): from 12 s (bands at 27 k-points) to 2.8 min (bands at 247 k-points) on 16 vCPUs, summing to 10 min.", "r²SCAN single point with band energies (52 atoms, 18 k-points, bands at 1 k-point): 33 s on 4 vCPUs (Intel Xeon).", "BoltzTraP2, band interpolation and Boltzmann transport (52 atoms, 10 bands, 620 irreducible k-points): 11 s on 4 vCPUs (AMD EPYC).", "Together these used 2.8 vCPU-hours."]}}